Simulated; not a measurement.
{"formula": "Hf3GeO8", "space_group": "I-42m", "property": "point defect", "of": {"defect": "Hf on Ge's site"}, "method": {"name": "r²SCAN supercell at one k-point, searched from several starting structures in PBEsol, relaxed in VASP, given its energies by single points in our DFT code, corrected for its size, and set against HSE06's band edges", "program": "VASP 6.6.1 for the supercells' structures, with our DFT code for their energies, our DFT code for the band edges and the permittivity, and pydefect 0.10.1 for the correction", "known_error": "This sort of defect wasn't checked systematically, but donors' levels deeper than 0.1 eV were 0.4 eV from measured ones on average, and anion vacancies' 0.6 eV; formation energies were 0.5 eV off for Schottky and Frenkel pairs, nearly all in halides, and a like calculation of neutral oxygen vacancies was 0.8 eV off. All those tests but the oxygen vacancies' had VASP's energies for the supercells, and not our DFT code's. The cells weren't relaxed again in our DFT code, which would usually change the energies only slightly."}, "notes": ["Charges from +2 to −2 were calculated, in a supercell of 60 atoms whose images lie 9.5 Å apart. There, at one mean-value k-point, away from Γ, VASP relaxed 15 defect structures with PBEsol, and then, with r²SCAN, the best at each charge that the defect held. A relaxation stops, often at its first step in the second functional, once it is predicted to gain under 4 meV more in the first or 8 meV in the second, and that gain is counted. One that runs out of steps may have up to 50 meV left. The size correction (after Kumagai and Oba) uses a static permittivity of 15 to 26 by axis.", "Where Hf has a partly filled d or f shell, its levels are less sure, since r²SCAN misplaces such a shell.", "The remaining notes are on the crystal's structure and ground state.", "The gap in r²SCAN is typically 20 to 30% too narrow, by our tests."], "caution": "Some of these results are doubtful; see the notes after them.", "values": {"host_band_gap_eV": 6.38, "stable_charges": [2, 0], "further_charges_may_be_stable": true, "transition_levels": [{"charges": "+2/0", "above_valence_band_eV": 0.56, "below_conduction_band_eV": 5.82}], "formation_energy_with_fermi_level_at_valence_band_top_eV": {"+2": null, "0": 0.85}, "formation_energy_with_fermi_level_in_mid_gap_eV": 0.85, "growth_for_these_energies": {"favours_the_defect": "most", "chemical_potentials_from_elements_at_0_K_eV": {"Hf": -5.84, "Ge": 0.0}, "in_equilibrium_with": ["the phases into which the crystal would decompose, in its place", "solid HfO₂ from the Materials Project"]}}, "structure": {"cell": {"a": 4.984, "c": 10.442}, "sites": [["Hf", "2a", 0, 0, 0], ["Hf", "4d", 0, 0.5, 0.25], ["Ge", "2b", 0, 0, 0.5], ["O", "8i", 0.1966, 0.1966, 0.1599], ["O", "8i", 0.2148, 0.2148, 0.4113]], "relaxed_in": "r²SCAN", "starting_structure": "a calculated one from the Materials Project"}, "ground_state": {"method": "r²SCAN", "program": "our DFT code", "energy_above_hull_meV_per_atom": 12, "magnetic_order": "none"}, "notes_on_the_results": {"notes": ["Aligned by the mean electrostatic potential, HSE06's valence-band top lies 0.73 eV below r²SCAN's, and its conduction-band bottom 0.47 eV above r²SCAN's, whose gap is 5.18 eV with the supercell's settings. These values leave out spin–orbit coupling, which narrows the ground state's gap by 0.04 eV. Unless it is said below, a deep level stays put while those edges move, so its depth changes by that edge's shift.", "The formation energies and levels are from single points in our DFT code with r²SCAN, at the same k-point, on the structures that VASP relaxed: the perfect cell's and the defect's at charges of +2, 0, −1 and −2, and also as the trapped hole distorts it. The elements' energies are our DFT code's too, as the chemical potentials are. The structures, the spins, the orbitals that decide which states count and the relaxation that follows a capture are VASP's. So are r²SCAN's own gap and band edges above, and the energy by which the perfect crystal traps a carrier, which therefore compares only roughly with the energies here.", "The level (+2/0) takes more than one electron at once, but there the charge +1 lies 0.03 eV higher with its hole self-trapped (and its self-interaction taken out), so near that a negative U isn't shown.", "At a charge of 0, it has 4 O at 1.98 Å, where Ge had 4 O at 1.77 Å. At a charge of +2, it has 6 O at 1.97 to 2.37 Å, where Ge had 4 O at 1.77 Å, and lies 0.3 Å off the site, and one O atom has moved 1.1 Å off its site. At a charge of −2, it has 5 O at 1.98 to 2.38 Å, where Ge had 4 O at 1.77 Å.", "These energies put the crystal 12 meV per atom above its competing phases of other formulas, which is within the functional's error, so it is taken as level with them, which narrows the chemical potentials' range or fixes them.", "The following capture's numbers are only for information, and aren't settled, since one of its two states is never stable. At a charge of +1 the defect can capture an electron from the conduction-band bottom, which frees 5.85 eV. The atoms then move, by 3.0 amu^½ Å in mass-weighted distance, and give 1.16 eV to phonons, so the emission peaks at 4.69 eV. Of that relaxation, 0.35 eV is the correction for the cell's size, mostly for the ions' polarisation beyond it. The motion and its forces are only those within the cell. By the forces that set off that motion, the phonons' mean energy is 51 meV, and so the Huang–Rhys factor is 23. That makes the band 0.57 eV wide at half its height in the cold, and 0.66 eV at 300 K. The two states' parabolas cross 4.8 eV up, which is the classical barrier to capture without light. Any error in HSE06's gap passes into these energies. This capture is at the level (+1/0), 0.53 eV above the valence-band top and 5.85 eV below the conduction-band bottom. That isn't among the levels above, since the state at a charge of +1 misses being stable by 0.03 eV where it comes nearest. In that state the hole traps itself. 55% of its orbital is on one O, with 21% on another O nearby. The first O's 3 bonds to Hf, of 2.01 to 2.19 Å, lengthen by between 0.07 and 0.12 Å. Farther out, one O at 2.68 Å moves most, by 0.22 Å inwards.", "At a charge of −2, but for the move of the conduction-band bottom to HSE06's, electrons are bound hardly more deeply than in the perfect crystal, if at all, and may lie on the host. So that charge isn't counted. Whether a charge more negative than 0 is stable isn't known, since that turns on an energy that this method can't give.", "These numbers aren't settled, and are only for information. With the Fermi level at the valence-band top, the formation energy came out at 6.68 eV at a charge of −1 and 11.37 eV at −2. Counted from the valence-band top, the runs put the level (0/−2) at 5.26 eV.", "With the Fermi level at the valence-band top, the formation energy is 0.31 eV at a charge of +1. By these runs that charge is never stable.", "O₂ is taken as no richer than at 1000 K and 1 bar, and all else is at 0 K. With the Fermi level near enough to the valence-band top its energy is below zero, so it would form until it had pushed the Fermi level back.", "The level (+2/0) lies inside r²SCAN's own valence band, and would leave the gap if it moved with that edge to HSE06's. By this method, the last hole at a charge of +2 is bound hardly more deeply, if at all, than one that traps itself in the perfect crystal, which gains 0.49 eV with its self-interaction avoided. So it may belong or pass to the host, and that charge may not be stable. An electron that might trap itself beside it wasn't sought. This Hf has no valence electron left to give once the defect's charge is 0, so at +2 the further holes are on the host's atoms, some of which may have formed a new bond. Only the nearest neighbours are listed, so longer bonds may be left out. HSE06 often makes so wide a gap too narrow, by a few tenths of an eV or, in the widest, by over 2 eV, so levels may lie further from one edge or both than is given, and one just inside the true gap may be missed. The edges' error also passes into the formation energies of charged states, and of those with a shallow or localised carrier.", "With two or more holes, this defect may have a lower structure than the search found, since the atoms around it can then bond or move in more ways than were tried. So the values that this is likeliest to change aren't given, and the others are for the structures that were found."]}, "run_times": {"this_property": ["Our DFT code, HSE06 single point with band energies (12 atoms, 75 k-points, bands at 6 k-points): 70 s on 16 vCPUs (AMD EPYC).", "Our DFT code, r²SCAN single point with band energies, 2 runs (12 atoms, 147 k-points): 12 s (bands at 4 k-points) and 15 s (bands at 15 k-points) on 4 vCPUs (Intel Xeon).", "Our DFT code, r²SCAN DFPT Γ-point phonons, permittivity and Born charges with their ground state (12 atoms, 75 k-points, further k-points of its own for the field's response): 65 s on 4 vCPUs (Intel Xeon 6975P-C).", "pydefect, finite-size charge corrections, 19 runs: 2 to 4 s each on 4 vCPUs (AMD EPYC), summing to 55 s.", "Our DFT code, r²SCAN single point, 6 runs (60 atoms, 1 k-point): from 32 s to 78 s (spin-polarised, charged cell) on 4 vCPUs (Intel Xeon), summing to 4.9 min.", "Its runs, timed or not, include those on the perfect crystal, and any on an element, but not those behind its hull of competing phases."]}}